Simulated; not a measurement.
{"material": "MgSe₀.₀₆₂₅Te₀.₉₃₇₅/InSb on InSb(110)", "family": "junctions between semiconductors of different families", "design": {"substrate": "InSb", "face": "110", "first": "MgSe0.0625Te0.9375", "second": "InSb"}, "junction": "MgSe₀.₀₆₂₅Te₀.₉₃₇₅/InSb on InSb(110)", "substrate": "InSb", "face": "110", "method": "VASP. Each layer is strained to the substrate's lattice and relaxed in r²SCAN+rVV10. Its band edges are HSE06's, plus the shift that spin–orbit coupling gives the valence edge in r²SCAN. A superlattice of the two, relaxed in r²SCAN, lines them up. An alloy's conduction edge is the centre of its lowest unfolded valley. Its valence edge comes from the centre of its cell's three top levels, split again by the standard three-band formula, with its parents' calculated splitting under this strain and the cell's own strength of spin–orbit coupling.", "check_against_measurements": {"summary": "Against 14 measured junctions between families, the barrier for holes missed by 0.38 eV on average and by up to 0.75. Ten have germanium or its tin alloy as one side, six of them from one laboratory, and all ten steps came out too large in size. Only two join a III–V to a II–VI, and both came out about 0.2 eV too small. The other two, with silicon and copper chloride, came out 0.6 eV too small, and silicon-rich layers were left out of these rules after that was seen. Ten were measured on (001), where the offset depends on the interface's make-up, and all were calculated on (110). Barriers for electrons missed by 0.34 on average, their changes were no better than predicting none, and the gaps weren't scored.", "properties": {"barrier for holes": {"bar": "missed, with values 0.38 eV off on average against a bar of 0.34, though its error in a change is 0.17 where predicting no change has 0.49", "least_change_taken_as_resolved": "0.65 eV"}}, "failed": {"barrier for electrons": "an error in a change of 0.34 eV, against a bar of 0.17 and 0.33 for predicting no change"}}, "limits": "The atoms are at rest and the interfaces abrupt. Each layer is taken as coherent and uniform, whether or not it could be grown so. This method's gaps are mostly too small, by up to about 0.3 eV in cubic III–V compounds, 0.5 in cubic II–VI ones and 0.9 in ZnO, so it can close a narrow gap that is really open. Real interfaces between families mix and dope each other, which is left out. Against the centre of the top levels in cells of 256 atoms, in r²SCAN without spin–orbit coupling, an alloy's valence edge was mostly within 0.04 eV, but up to 0.12 too low in alloys of very unlike anions, whose highest, partly localised level lay up to 0.18 above it. The small cell also mixes the valleys, so the conduction edge can lie 0.3 eV above the cell's lowest level, and is then uncertain by about 0.1.", "definition": "A barrier is the step in energy that a carrier meets in passing from the first layer into the second, as the mean of the superlattice's two interfaces. For electrons it is the second layer's conduction edge less the first's, and for holes the first layer's valence edge less the second's.", "barriers_eV": {"HSE06": {"electrons": -1.172, "holes": -1.478}, "HSE06 with spin–orbit coupling": {"electrons": -1.172, "holes": -1.504}}, "alignment_as_calculated": "of type I, with both carriers in the second layer", "first_layer": {"material": "MgSe0.0625Te0.9375", "cell": "one special quasirandom structure of 32 atoms", "unstrained_a_by_Vegards_law_A": 6.42, "mean_strain_in_plane_percent": 1.67, "strain_along_growth_axis_percent": -1.47, "mean_tensile_stress_in_plane_GPa": 1.1, "mean_bond_lengths_A": {"Mg–Se": 2.639, "Mg–Te": 2.809}, "band_gap_eV": {"HSE06": 2.957, "HSE06 with spin–orbit coupling": 2.753}, "HSE06_valleys_above_conduction_edge_eV": {"Γ": [0.0], "X": [0.47, 0.47, 0.48], "Δ": [0.62, 0.62, 0.61], "L": [0.86, 0.86, 1.01, 1.01]}, "splitting_of_top_two_valence_bands_from_its_parents_under_this_strain_eV": 0.116, "small_cells_own_highest_level_above_the_valence_edge_eV": 0.005, "structure_before_relaxing": {"cell_A": [[9.231, 0.0, 0.0], [0.0, 13.054, 0.0], [0.0, 0.0, 8.99]], "symbols": ["Mg", "Se", "Mg", "Te", "Mg", "Te", "Mg", "Te", "Mg", "Te", "Mg", "Te", "Mg", "Te", "Mg", "Te", "Mg", "Te", "Mg", "Te", "Mg", "Te", "Mg", "Te", "Mg", "Te", "Mg", "Te", "Mg", "Te", "Mg", "Te"], "positions_A": [[0.0, 0.0, 1.124], [0.0, 1.632, 3.371], [2.308, 3.264, 3.371], [2.308, 4.895, 1.124], [0.0, 0.0, 5.619], [0.0, 1.632, 7.866], [2.308, 3.264, 7.866], [2.308, 4.895, 5.619], [0.0, 6.527, 1.124], [0.0, 8.159, 3.371], [2.308, 9.79, 3.371], [2.308, 11.422, 1.124], [0.0, 6.527, 5.619], [0.0, 8.159, 7.866], [2.308, 9.79, 7.866], [2.308, 11.422, 5.619], [4.615, 0.0, 1.124], [4.615, 1.632, 3.371], [6.923, 3.264, 3.371], [6.923, 4.895, 1.124], [4.615, 0.0, 5.619], [4.615, 1.632, 7.866], [6.923, 3.264, 7.866], [6.923, 4.895, 5.619], [4.615, 6.527, 1.124], [4.615, 8.159, 3.371], [6.923, 9.79, 3.371], [6.923, 11.422, 1.124], [4.615, 6.527, 5.619], [4.615, 8.159, 7.866], [6.923, 9.79, 7.866], [6.923, 11.422, 5.619]]}, "structure_after_relaxing": {"cell_A": [[9.231, 0.0, 0.0], [0.0, 13.054, 0.0], [0.0, 0.0, 8.946]], "symbols": ["Mg", "Se", "Mg", "Te", "Mg", "Te", "Mg", "Te", "Mg", "Te", "Mg", "Te", "Mg", "Te", "Mg", "Te", "Mg", "Te", "Mg", "Te", "Mg", "Te", "Mg", "Te", "Mg", "Te", "Mg", "Te", "Mg", "Te", "Mg", "Te"], "positions_A": [[0.0, 0.096, 1.234], [0.001, 1.646, 3.354], [2.191, 3.14, 3.349], [2.287, 4.874, 1.144], [0.0, 0.095, 5.474], [0.0, 1.643, 7.826], [2.306, 3.249, 7.821], [2.289, 4.876, 5.555], [-0.001, 6.511, 1.113], [-0.0, 8.181, 3.351], [2.308, 9.782, 3.366], [2.28, 11.478, 1.142], [-0.0, 6.511, 5.584], [-0.0, 8.18, 7.825], [2.303, 9.794, 7.844], [2.28, 11.474, 5.59], [4.616, -0.014, 1.127], [4.616, 1.665, 3.355], [7.04, 3.14, 3.349], [6.943, 4.873, 1.144], [4.615, -0.015, 5.583], [4.615, 1.65, 7.827], [6.925, 3.249, 7.821], [6.942, 4.876, 5.555], [4.615, 6.465, 1.129], [4.615, 8.173, 3.347], [6.922, 9.782, 3.365], [6.951, 11.477, 1.14], [4.615, 6.475, 5.566], [4.615, 8.16, 7.826], [6.927, 9.793, 7.842], [6.951, 11.475, 5.589]]}}, "second_layer": {"material": "InSb", "cell": "four atoms", "unstrained_a_by_Vegards_law_A": 6.527, "mean_strain_in_plane_percent": 0.0, "strain_along_growth_axis_percent": 0.0, "mean_tensile_stress_in_plane_GPa": 0.0, "mean_bond_lengths_A": {"In–Sb": 2.826}, "band_gap_eV": {"HSE06": 0.308, "HSE06 with spin–orbit coupling": 0.077}, "HSE06_valleys_above_conduction_edge_eV": {"Γ": [-0.0], "L": [0.74, 0.74, 0.74, 0.74], "Δ": [1.42, 1.42, 1.42], "X": [1.55, 1.55, 1.55]}, "r2SCAN_splitting_of_top_two_valence_bands_eV": 0.0, "structure_before_relaxing": {"cell_A": [[4.615, 0.0, 0.0], [0.0, 6.527, 0.0], [0.0, 0.0, 4.615]], "symbols": ["In", "Sb", "In", "Sb"], "positions_A": [[0.0, 0.0, 1.154], [0.0, 1.632, 3.461], [2.308, 3.264, 3.461], [2.308, 4.895, 1.154]]}, "structure_after_relaxing": {"cell_A": [[4.615, 0.0, 0.0], [0.0, 6.527, 0.0], [0.0, 0.0, 4.615]], "symbols": ["In", "Sb", "In", "Sb"], "positions_A": [[0.0, 0.0, 1.154], [0.0, 1.632, 3.461], [2.308, 3.264, 3.461], [2.308, 4.895, 1.154]]}}, "superlattice_before_relaxing": {"cell_A": [[9.231, 0.0, 0.0], [0.0, 13.054, 0.0], [0.0, 0.0, 36.353]], "symbols": ["Mg", "Se", "Mg", "Te", "Mg", "Te", "Mg", "Te", "Mg", "Te", "Mg", "Te", "Mg", "Te", "Mg", "Te", "Mg", "Te", "Mg", "Te", "Mg", "Te", "Mg", "Te", "Mg", "Te", "Mg", "Te", "Mg", "Te", "Mg", "Te", "Mg", "Se", "Mg", "Te", "Mg", "Te", "Mg", "Te", "Mg", "Te", "Mg", "Te", "Mg", "Te", "Mg", "Te", "Mg", "Te", "Mg", "Te", "Mg", "Te", "Mg", "Te", "Mg", "Te", "Mg", "Te", "Mg", "Te", "Mg", "Te", "In", "Sb", "In", "Sb", "In", "Sb", "In", "Sb", "In", "Sb", "In", "Sb", "In", "Sb", "In", "Sb", "In", "Sb", "In", "Sb", "In", "Sb", "In", "Sb", "In", "Sb", "In", "Sb", "In", "Sb", "In", "Sb", "In", "Sb", "In", "Sb", "In", "Sb", "In", "Sb", "In", "Sb", "In", "Sb", "In", "Sb", "In", "Sb", "In", "Sb", "In", "Sb", "In", "Sb", "In", "Sb", "In", "Sb", "In", "Sb", "In", "Sb", "In", "Sb"], "positions_A": [[0.0, 0.096, 1.234], [0.001, 1.646, 3.354], [2.191, 3.14, 3.349], [2.287, 4.874, 1.144], [0.0, 0.095, 5.474], [0.0, 1.643, 7.826], [2.306, 3.249, 7.821], [2.289, 4.876, 5.555], [9.23, 6.511, 1.113], [9.23, 8.181, 3.351], [2.308, 9.782, 3.366], [2.28, 11.478, 1.142], [9.231, 6.511, 5.584], [9.23, 8.18, 7.825], [2.303, 9.794, 7.844], [2.28, 11.474, 5.59], [4.616, 13.04, 1.127], [4.616, 1.665, 3.355], [7.04, 3.14, 3.349], [6.943, 4.873, 1.144], [4.615, 13.039, 5.583], [4.615, 1.65, 7.827], [6.925, 3.249, 7.821], [6.942, 4.876, 5.555], [4.615, 6.465, 1.129], [4.615, 8.173, 3.347], [6.922, 9.782, 3.365], [6.951, 11.477, 1.14], [4.615, 6.475, 5.566], [4.615, 8.16, 7.826], [6.927, 9.793, 7.842], [6.951, 11.475, 5.589], [0.0, 0.096, 10.18], [0.001, 1.646, 12.3], [2.191, 3.14, 12.295], [2.287, 4.874, 10.09], [0.0, 0.095, 14.42], [0.0, 1.643, 16.773], [2.306, 3.249, 16.768], [2.289, 4.876, 14.502], [9.23, 6.511, 10.059], [9.23, 8.181, 12.297], [2.308, 9.782, 12.312], [2.28, 11.478, 10.088], [9.231, 6.511, 14.53], [9.23, 8.18, 16.771], [2.303, 9.794, 16.791], [2.28, 11.474, 14.536], [4.616, 13.04, 10.073], [4.616, 1.665, 12.301], [7.04, 3.14, 12.296], [6.943, 4.873, 10.09], [4.615, 13.039, 14.529], [4.615, 1.65, 16.774], [6.925, 3.249, 16.767], [6.942, 4.876, 14.502], [4.615, 6.465, 10.075], [4.615, 8.173, 12.294], [6.922, 9.782, 12.311], [6.951, 11.477, 10.086], [4.615, 6.475, 14.512], [4.615, 8.16, 16.772], [6.927, 9.793, 16.788], [6.951, 11.475, 14.535], [0.0, 0.0, 19.046], [0.0, 1.632, 21.354], [2.308, 3.264, 21.354], [2.308, 4.895, 19.046], [0.0, 0.0, 23.661], [0.0, 1.632, 25.969], [2.308, 3.264, 25.969], [2.308, 4.895, 23.661], [0.0, 0.0, 28.277], [0.0, 1.632, 30.584], [2.308, 3.264, 30.584], [2.308, 4.895, 28.277], [0.0, 0.0, 32.892], [0.0, 1.632, 35.2], [2.308, 3.264, 35.2], [2.308, 4.895, 32.892], [0.0, 6.527, 19.046], [0.0, 8.159, 21.354], [2.308, 9.79, 21.354], [2.308, 11.422, 19.046], [0.0, 6.527, 23.661], [0.0, 8.159, 25.969], [2.308, 9.79, 25.969], [2.308, 11.422, 23.661], [0.0, 6.527, 28.277], [0.0, 8.159, 30.584], [2.308, 9.79, 30.584], [2.308, 11.422, 28.277], [0.0, 6.527, 32.892], [0.0, 8.159, 35.2], [2.308, 9.79, 35.2], [2.308, 11.422, 32.892], [4.615, 0.0, 19.046], [4.615, 1.632, 21.354], [6.923, 3.264, 21.354], [6.923, 4.895, 19.046], [4.615, 0.0, 23.661], [4.615, 1.632, 25.969], [6.923, 3.264, 25.969], [6.923, 4.895, 23.661], [4.615, 0.0, 28.277], [4.615, 1.632, 30.584], [6.923, 3.264, 30.584], [6.923, 4.895, 28.277], [4.615, 0.0, 32.892], [4.615, 1.632, 35.2], [6.923, 3.264, 35.2], [6.923, 4.895, 32.892], [4.615, 6.527, 19.046], [4.615, 8.159, 21.354], [6.923, 9.79, 21.354], [6.923, 11.422, 19.046], [4.615, 6.527, 23.661], [4.615, 8.159, 25.969], [6.923, 9.79, 25.969], [6.923, 11.422, 23.661], [4.615, 6.527, 28.277], [4.615, 8.159, 30.584], [6.923, 9.79, 30.584], [6.923, 11.422, 28.277], [4.615, 6.527, 32.892], [4.615, 8.159, 35.2], [6.923, 9.79, 35.2], [6.923, 11.422, 32.892]]}, "superlattice_after_relaxing": {"cell_A": [[9.231, 0.0, 0.0], [0.0, 13.054, 0.0], [0.0, 0.0, 36.353]], "symbols": ["Mg", "Se", "Mg", "Te", "Mg", "Te", "Mg", "Te", "Mg", "Te", "Mg", "Te", "Mg", "Te", "Mg", "Te", "Mg", "Te", "Mg", "Te", "Mg", "Te", "Mg", "Te", "Mg", "Te", "Mg", "Te", "Mg", "Te", "Mg", "Te", "Mg", "Se", "Mg", "Te", "Mg", "Te", "Mg", "Te", "Mg", "Te", "Mg", "Te", "Mg", "Te", "Mg", "Te", "Mg", "Te", "Mg", "Te", "Mg", "Te", "Mg", "Te", "Mg", "Te", "Mg", "Te", "Mg", "Te", "Mg", "Te", "In", "Sb", "In", "Sb", "In", "Sb", "In", "Sb", "In", "Sb", "In", "Sb", "In", "Sb", "In", "Sb", "In", "Sb", "In", "Sb", "In", "Sb", "In", "Sb", "In", "Sb", "In", "Sb", "In", "Sb", "In", "Sb", "In", "Sb", "In", "Sb", "In", "Sb", "In", "Sb", "In", "Sb", "In", "Sb", "In", "Sb", "In", "Sb", "In", "Sb", "In", "Sb", "In", "Sb", "In", "Sb", "In", "Sb", "In", "Sb", "In", "Sb", "In", "Sb"], "positions_A": [[0.0, 0.045, 1.281], [0.0, 1.575, 3.411], [2.185, 3.052, 3.371], [2.29, 4.809, 1.175], [0.0, 0.014, 5.506], [-0.0, 1.584, 7.832], [2.303, 3.183, 7.82], [2.292, 4.813, 5.558], [9.231, 6.447, 1.137], [9.231, 8.106, 3.385], [2.307, 9.696, 3.366], [2.28, 11.42, 1.161], [9.231, 6.432, 5.612], [9.231, 8.12, 7.835], [2.298, 9.739, 7.82], [2.283, 11.412, 5.572], [4.615, 12.988, 1.141], [4.615, 1.597, 3.383], [7.045, 3.052, 3.371], [6.941, 4.808, 1.175], [4.615, 12.97, 5.6], [4.615, 1.591, 7.834], [6.927, 3.183, 7.82], [6.938, 4.813, 5.558], [4.615, 6.414, 1.164], [4.615, 8.106, 3.391], [6.923, 9.696, 3.366], [6.95, 11.421, 1.161], [4.615, 6.41, 5.601], [4.615, 8.115, 7.835], [6.933, 9.739, 7.82], [6.948, 11.412, 5.572], [0.0, 0.019, 10.163], [-0.0, 1.58, 12.268], [2.185, 3.069, 12.267], [2.292, 4.818, 10.076], [0.0, 0.011, 14.369], [-0.0, 1.588, 16.7], [2.304, 3.2, 16.759], [2.288, 4.795, 14.467], [9.231, 6.44, 10.064], [9.231, 8.112, 12.302], [2.307, 9.713, 12.272], [2.283, 11.417, 10.061], [9.231, 6.41, 14.521], [9.231, 8.119, 16.741], [2.304, 9.741, 16.728], [2.279, 11.414, 14.477], [4.615, 12.977, 10.073], [4.615, 1.604, 12.299], [7.046, 3.069, 12.267], [6.939, 4.818, 10.077], [4.615, 12.957, 14.512], [4.615, 1.593, 16.753], [6.927, 3.2, 16.759], [6.942, 4.795, 14.467], [4.615, 6.416, 10.074], [4.615, 8.11, 12.295], [6.923, 9.713, 12.272], [6.948, 11.417, 10.061], [4.615, 6.374, 14.489], [4.615, 8.113, 16.704], [6.926, 9.741, 16.728], [6.952, 11.414, 14.477], [-0.0, -0.036, 19.129], [0.0, 1.731, 21.335], [2.307, 3.378, 21.331], [2.309, 4.908, 18.968], [0.0, 0.091, 23.647], [0.0, 1.711, 25.971], [2.307, 3.345, 25.974], [2.307, 4.977, 23.663], [0.0, 0.087, 28.292], [0.0, 1.708, 30.617], [2.307, 3.349, 30.604], [2.307, 4.973, 28.287], [-0.0, 0.099, 32.952], [0.0, 1.631, 35.321], [2.303, 3.23, 35.087], [2.31, 5.004, 32.9], [-0.0, 6.504, 19.162], [0.0, 8.264, 21.36], [2.307, 9.906, 21.335], [2.312, 11.422, 18.962], [0.0, 6.613, 23.657], [0.0, 8.241, 25.97], [2.307, 9.875, 25.975], [2.307, 11.507, 23.664], [0.0, 6.607, 28.279], [-0.0, 8.241, 30.586], [2.307, 9.875, 30.599], [2.307, 11.505, 28.287], [0.0, 6.642, 32.915], [-0.0, 8.161, 35.285], [2.305, 9.767, 35.112], [2.312, 11.517, 32.903], [4.615, -0.028, 19.163], [4.615, 1.736, 21.358], [6.924, 3.378, 21.331], [6.921, 4.908, 18.968], [4.615, 0.087, 23.657], [4.615, 1.714, 25.97], [6.924, 3.345, 25.974], [6.924, 4.977, 23.663], [4.615, 0.083, 28.28], [4.615, 1.714, 30.589], [6.924, 3.349, 30.604], [6.924, 4.973, 28.287], [4.615, 0.111, 32.916], [4.615, 1.636, 35.278], [6.928, 3.23, 35.087], [6.92, 5.004, 32.9], [4.615, 6.514, 19.146], [4.615, 8.265, 21.353], [6.924, 9.906, 21.335], [6.919, 11.422, 18.962], [4.615, 6.613, 23.653], [4.615, 8.239, 25.971], [6.923, 9.874, 25.975], [6.924, 11.507, 23.664], [4.615, 6.606, 28.283], [4.615, 8.24, 30.595], [6.923, 9.875, 30.599], [6.923, 11.505, 28.287], [4.615, 6.654, 32.935], [4.615, 8.16, 35.32], [6.926, 9.767, 35.111], [6.919, 11.517, 32.903]]}, "run_times": ["r²SCAN+rVV10 relaxation of a strained layer in VASP, 2 runs (4 to 32 atoms): 134 to 5,694 s each on 16 vCPUs (AMD EPYC).", "r²SCAN and HSE06 levels of a strained layer in VASP, 2 runs (4 to 32 atoms): 279 to 1,740 s each on 16 vCPUs (AMD EPYC).", "r²SCAN levels of a strained layer, without and with spin–orbit coupling, in VASP, 2 runs (4 to 32 atoms): 91 to 1,038 s each on 16 vCPUs (AMD EPYC).", "r²SCAN relaxation of the superlattice in VASP (128 atoms): 3,264 s on 60 vCPUs (AMD EPYC)."]}